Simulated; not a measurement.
{"formula": "Cr2O3", "space_group": "R-3c", "property": "the electronic and static permittivities, Born charges and optical vibrations at Γ", "method": {"name": "the dielectric response, starting from the crystal as relaxed in r²SCAN0", "program": "our DFT code", "run_in": "r²SCAN, with HSE06's ε∞", "as_run": ["A magnet's response isn't set up here in r²SCAN0, so the crystal was relaxed again in r²SCAN. Its cell is then 0.8% larger, and its gap on the k-mesh is 2.59 eV."], "in_general": "Perturbation theory gives the electronic permittivity and, except in most magnets, the Born charges. Where it can't take the ground state's functional, another stands in. Harmonic vibrations give the ions' part. Against measurements, r²SCAN's electronic permittivity was typically 5% off (HSE06's 2%), at worst 31% high or 66% low, and the top frequency 3%. Across 120 crystals, r²SCAN's static permittivity was typically 4% off below 20, and 21% above. Our DFT code gives the electrons' response and force constants. A repeat uses VASP. Our own scripts take slopes where runs give only forces or Berry phases, impose symmetry and sum rules, find the modes, and apply Gonze and Lee's formulas.", "caveats": ["Our DFT code calculated the vibrations at Γ and the Born charges in r²SCAN, from the forces and the Berry phases with atoms moved, for the relaxed crystal, in its magnetic order. Perturbation theory here doesn't take that functional with spin, so the electronic permittivity is HSE06's, on the same structure. In our tests HSE06's electronic permittivity was 5% below the measured one in MnO, and 7 to 25% below PBEsol+U's in four oxides."]}, "notes": ["A magnet's response isn't set up here in r²SCAN0, so the crystal was relaxed again in r²SCAN. Its cell is then 0.8% larger, and its gap on the k-mesh is 2.59 eV.", "Our DFT code calculated the vibrations at Γ and the Born charges in r²SCAN, from the forces and the Berry phases with atoms moved, for the relaxed crystal, in its magnetic order. Perturbation theory here doesn't take that functional with spin, so the electronic permittivity is HSE06's, on the same structure. In our tests HSE06's electronic permittivity was 5% below the measured one in MnO, and 7 to 25% below PBEsol+U's in four oxides."], "structure": {"cell": {"a": 4.942, "c": 13.542}, "sites": [["Cr", "12c", 0, 0, 0.1523], ["O", "18e", 0.3049, 0, 0.25]], "relaxed_in": "r²SCAN0", "starting_structure": "a measured one from the Crystallography Open Database"}, "values": {"electronic_permittivity": "5.27 (in HSE06, on the structure from r²SCAN)", "static_permittivity": 10.3, "refractive_index": "2.295 (in HSE06, on the structure from r²SCAN)", "birefringence": "0.045 (in HSE06, on the structure from r²SCAN)", "lowest_optical_vibration_at_Γ_in_cm⁻¹": "259 (in r²SCAN)", "highest_vibration_at_Γ_without_the_longitudinal_shift_in_cm⁻¹": "671 (in r²SCAN)", "highest_vibration_at_Γ_with_the_longitudinal_shift_in_cm⁻¹": 747}, "notes_on_the_results": {"notes": ["Electronic permittivity ε∞, with the ions held: 5.20 in the plane of a and b and 5.40 along c, with a mean of 5.27. Well below the gap and above the vibrations, the mean gives a refractive index of 2.295, and the birefringence is 0.045, with the higher index for a field along c.", "Born charges in e, as means over directions: Cr +3.18, O −2.12 (principal values −2.89, −2.41 and −1.05).", "Static permittivity, with the ions free and the cell held: 9.69 in the plane of a and b and 11.5 along c, with a mean of 10.3. Of the 5.03 that the ions add to the mean, 2.42 comes from the vibration at 526 cm⁻¹ (kinetic energy 78% O and 22% Cr), 1.52 from that at 526 cm⁻¹ (84% O and 16% Cr) and 0.52 from that at 614 cm⁻¹ (92% O). The lowest vibration that adds 0.1 or more is at 405 cm⁻¹ (85% O and 15% Cr), and adds 0.52. The polar vibrations' mean frequency, weighted by what each adds and taken over inverse squares, is 515 cm⁻¹.", "Optical vibrations at Γ, without the longitudinal shift, run from 259 to 671 cm⁻¹, and number 27. The lowest one's kinetic energy is 96% Cr, and the highest one's 100% O. With the field that a long polar wave brings, the highest frequency in any direction is 747 cm⁻¹, and that vibration's kinetic energy is 72% O and 28% Cr.", "For comparison, the crystal was relaxed again and calculated wholly in PBEsol, with a U of 2.8 eV on Cr. Its volume there is 0.2% larger. That gives a mean electronic permittivity of 6.67 and a static one of 11.2, with the lowest vibration at 257 cm⁻¹."]}, "run_times": {"this_calculation": ["Our DFT code, r²SCAN single point, 2 runs (10 atoms, spin-polarised): 9 s (100 k-points) and 19 s (432 k-points) on 4 vCPUs (AMD EPYC).", "Our DFT code, r²SCAN relaxation (10 atoms, 100 k-points, spin-polarised, 6 steps): 33 s on 4 vCPUs (AMD EPYC).", "Our DFT code, r²SCAN single point with band energies (10 atoms, 432 k-points, bands at 92 k-points, spin-polarised): 22 s on 16 vCPUs (Intel Xeon).", "Our DFT code, r²SCAN single point with band energies, 2 runs (10 atoms, 432 k-points, spin-polarised): 22 s (bands at 12 k-points) and 23 s (bands at 31 k-points) on 4 vCPUs (AMD EPYC).", "Our DFT code, r²SCAN finite-difference Γ-point phonons with their ground state (10 atoms, 196 k-points, spin-polarised): 2.6 min on 16 vCPUs (Intel Xeon).", "Our DFT code, r²SCAN single point with Berry-phase polarisation (10 atoms, 6×6×6 k-mesh, spin-polarised): 23 s on 4 vCPUs (AMD EPYC).", "Our DFT code, r²SCAN single point with Berry-phase polarisation, 5 runs (10 atoms, 6×6×6 k-mesh, spin-polarised): 24 to 45 s each on 16 vCPUs, summing to 3.0 min.", "Our DFT code, HSE06 single point (10 atoms, 4×4×4 k-mesh, spin-polarised): 32 s on 16 vCPUs (Intel Xeon).", "Our DFT code, HSE06 DFPT permittivity and Born charges with their ground state (10 atoms, 4×4×4 k-mesh, spin-polarised): 2.1 min on 16 vCPUs (AMD EPYC).", "Our DFT code, PBEsol+U single point, 2 runs (10 atoms, spin-polarised): 6 s (100 k-points) and 15 s (432 k-points) on 4 vCPUs (AMD EPYC).", "Our DFT code, PBEsol+U relaxation (10 atoms, 100 k-points, spin-polarised, 5 steps): 15 s on 4 vCPUs (AMD EPYC).", "Our DFT code, PBEsol+U single point with band energies, 3 runs (10 atoms, 432 k-points, spin-polarised): from 17 s (bands at 31 k-points) to 25 s (bands at 92 k-points) on 4 vCPUs (AMD EPYC), summing to 61 s.", "Our DFT code, PBEsol+U DFPT Γ-point phonons, permittivity and Born charges with their ground state (10 atoms, 196 k-points, spin-polarised): 2.2 min on 16 vCPUs (AMD EPYC).", "Together these used 3.1 vCPU-hours."]}}